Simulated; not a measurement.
{"formula": "Ba2CdF6", "space_group": "Immm", "property": "relaxed structure and formation energy", "method": {"name": "r²SCAN", "program": "dft", "known_error": "On oxides and halides in our tests, it missed measured formation enthalpies by 0.07 eV per atom and volumes by 1% on average. Its competing phases and elements may have used any of our builds. Put on one zero, their energies agreed within 0.13 meV per atom in nine of ten, but about one magnetic run in fifty ended in another state."}, "notes": ["A learned potential took the relaxation's first steps, and DFT finished it. No distortion of lower symmetry was looked for, except any that an order of spins or orbitals brings, so the crystal may be unstable against one.", "The hull is built from a list of measured and predicted phases of these elements, in the same method. Most of those were relaxed by a learned potential and then loosely by DFT, which in a few left the potential's cell as it was.", "A label such as F1 counts that element's sites, in the structure's order.", "The formation energy is relative to bcc Ba, hcp Cd and F₂ molecules.", "Our list of phases has no other structure of this formula, so none was compared.", "The gap of a halide in r²SCAN is typically 25 to 35% too narrow, by our tests."], "values": {"formation_energy_eV_per_atom": -3.567, "energy_above_hull_meV_per_atom": 54, "cohesive_energy_eV_per_atom": 4.72, "band_gap_eV": 5.44, "gap_is_direct": false, "least_direct_gap_eV": 5.49, "density_g_per_cm3": 5.33, "volume_Å3_per_atom": 17.34, "magnetic_order": "none", "dimensions_of_bonding": 3, "is_polar": false, "nearest_neighbours_Å": {"Cd–F": 2.34, "Ba–F": 2.62}, "neighbours": {"Ba": "8 F (2 at 2.62, 4 at 2.65 and 2 at 2.69 Å) [BaF₈ cube]", "Cd": "8 F (4 at 2.34 and 4 at 2.49 Å) [CdF₈ cube]", "F1": "2 Cd at 2.49 Å and 2 Ba at 2.62 Å", "F2": "1 Cd at 2.34 Å and 3 Ba (2 at 2.65 and 1 at 2.69 Å)"}, "lowest_mixture_of_other_formulas": [{"formula": "BaF2", "space_group": "Fm-3m", "share_of_atoms": 0.667, "formation_energy_eV_per_atom": -4.183, "structure_is_from": "the Materials Project"}, {"formula": "CdF2", "space_group": "Fm-3m", "share_of_atoms": 0.333, "formation_energy_eV_per_atom": -2.495, "structure_is_from": "the Materials Project"}], "energy_above_that_mixture_meV_per_atom": 54}, "structure": {"cell": {"a": 4.219, "b": 5.965, "c": 12.404}, "sites": [["Ba", "4i", 0, 0, 0.3374], ["Cd", "2a", 0, 0, 0], ["F", "4h", 0, 0.2797, 0.5], ["F", "8l", 0, 0.2332, 0.1519]], "relaxed_in": "r²SCAN", "before_relaxation": {"source": "a calculated one from the Alexandria database", "space_group": "Immm", "cell": {"a": 4.301, "b": 6.032, "c": 12.597}, "sites": [["Ba", "4i", 0, 0, 0.3368], ["Cd", "2a", 0, 0, 0], ["F", "4h", 0, 0.2789, 0.5], ["F", "8l", 0, 0.2349, 0.1528]]}}, "notes_on_the_results": {"notes": ["Through its 8 F, Ba shares edges with 7 Ba and 5 Cd. Through its 8 F, Cd shares edges with 10 Ba and 2 Cd.", "No moments survive from a start with parallel spins.", "The band gap is indirect, from a point near k = (0.25, 0, 1) to Γ. The least direct gap lies at Γ. Here k is in the reciprocal axes of the conventional cell."]}, "run_times": {"relaxation_and_ground_state": ["The learned potential PET-MAD, first guess at the structure, which DFT may not use (9 atoms): 8 s on 4 vCPUs (AMD EPYC).", "r²SCAN single point, 2 runs (9 atoms): 14 s (243 k-points) and 19 s (64 k-points, spin-polarised) on 4 vCPUs (Intel Xeon).", "r²SCAN relaxation (9 atoms, 64 k-points, 5 steps): 20 s on 4 vCPUs (Intel Xeon).", "r²SCAN single point with band energies, 2 runs (9 atoms, 64 k-points): 13 s (bands at 79 k-points) and 14 s (bands at 26 k-points) on 4 vCPUs (Intel Xeon).", "Together these used 5.9 vCPU-minutes."]}}